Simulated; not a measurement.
{"formula": "KCaFeBr5", "space_group": "C2/c", "property": "effective masses", "method": {"name": "r²SCAN+U+rVV10 without spin–orbit coupling or phonons, as the bare bands' conductivity masses, averaged over each edge's carriers at 300 K", "program": "The DFT code and BoltzTraP2 26.3.1"}, "notes": ["A carrier's mass is the harmonic mean over directions.", "The distance to the next band is the least at one k-point, among the states within 0.1 eV of the edge.", "The moments are held in their order, which a real crystal may have lost at 300 K. Another order, even of nearly the same energy, can halve or double a heavy mass.", "Values are capped at 50 mₑ. A heavier mass is only rough, and the interpolation's noise can make it far too light.", "These masses can depend strongly on the U, and with the same U two codes differed by a quarter in one of our tests. Real carriers in such a crystal may hop as small polarons, which are left out.", "The remaining notes are on the crystal's structure and ground state.", "In our tests on five chlorides and bromides, the gap in r²SCAN with a U was up to 1.5 eV too narrow.", "r²SCAN+U+rVV10 can choose the wrong magnetic order, or give one to a crystal that really has none."], "caution": "Some of these results are doubtful; see the notes after them.", "values": {"electron_mass_mₑ": "over 50", "electron_masses_by_direction_mₑ": {"at 3° from the normal to the bc plane": "over 50", "at 3° from c": "over 50", "along b": "over 50"}, "electron_density_of_states_mass_mₑ": 17, "effective_density_of_conduction_states_at_300_K_per_cm3": 1.8e+21, "distance_to_the_next_conduction_band_of_its_spin_eV": 0.0, "hole_mass_mₑ": 28, "hole_masses_by_direction_mₑ": {"along [10−1]": 21, "along b": 27, "at 7° from [101]": 41}, "hole_density_of_states_mass_mₑ": 12, "effective_density_of_valence_states_at_300_K_per_cm3": 1e+21, "distance_to_the_next_valence_band_of_its_spin_eV": 0.0}, "structure": {"cell": {"a": 9.21, "b": 12.345, "c": 10.113, "beta": 112.35}, "sites": [["K", "4e", 0, 0.3521, 0.25], ["Ca", "4a", 0, 0, 0], ["Fe", "4e", 0, 0.6816, 0.25], ["Br", "4e", 0, 0.0931, 0.25], ["Br", "8f", 0.1282, 0.2093, 0.6223], ["Br", "8f", 0.1758, 0.4333, 0.9473]], "relaxed_in": "r²SCAN+U+rVV10 (U = 2.5 eV on Fe)", "starting_structure": "a calculated one from the Alexandria database"}, "ground_state": {"method": "r²SCAN+U+rVV10", "program": "dft", "energy_above_hull_meV_per_atom": 56, "magnetic_order": "antiferromagnetic"}, "notes_on_the_results": {"notes": ["Electrons: 89 mₑ at 3° from the normal to the bc plane, 250 at 3° from c and 660 along b, with a harmonic mean of 180. Their density-of-states mass, with all bands and valleys, is 17.4 mₑ. At the edge's own wavevector, the next band of its spin lies 0.03 eV higher. Among the states within 0.1 eV of the edge, that vertical distance falls to zero.", "The magnetic cell is twice as large as the crystal's primitive cell. That folds the bands, so the next band can be the same one, brought from another wavevector.", "The interpolation failed our checks on a uniform k-mesh of 48 points, so these masses are from one of 144, with any finer points near the band edges."], "on_the_method": {"known_error": "We have no test on magnets or on bands as narrow as its electrons' and holes', whose masses depend strongly on the functional and the U, and whose real carriers often hop as small polarons."}}, "run_times": {"this_property": ["r²SCAN+U+rVV10 single point with band energies, 16 runs (32 atoms, 48 k-points, spin-polarised): from 35 s (bands at 1 k-point) to 10 min (bands at 262 k-points) on 16 vCPUs, summing to 54 min.", "BoltzTraP2, band interpolation and Boltzmann transport, 2 runs (32 atoms, 16 bands): 3 s (66 irreducible k-points) and 5 s (327 irreducible k-points) on 4 vCPUs (Intel Xeon).", "Together these used 14 vCPU-hours."]}}